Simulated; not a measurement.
{"formula": "Sm3WO6(BO3)", "space_group": "P6_3", "property": "Raman spectrum", "method": {"name": "harmonic modes at Γ, from force constants, Born charges and Raman tensors by perturbation theory in r²SCAN, with Placzek's formula for a powder's areas at 532 nm and 300 K, off resonance", "program": "Our DFT code, with our own scripts for the modes, their symmetries and their areas", "known_error": "In our tests on 40 insulators, half of 110 measured Raman lines were met within 1.4%, and nine in ten within 7%; the line of largest area was the one that is measured strongest in 8 of 10 crystals (whose spectra we took from memory), and no efficiency was set against a measured one."}, "notes": ["Strongest means of largest area. Widths aren't calculated, and a narrow line may stand taller.", "Only a few kinds of bond are examined in naming a mode's motion, so it may also stretch others.", "Our tests of these vibrations against measurement had no crystal with a partly filled 4f shell in the core.", "Stability away from Γ wasn't calculated.", "The values leave out spin–orbit coupling.", "The remaining notes are on the crystal's structure and ground state.", "Sm is calculated as trivalent, with its 4f electrons held in the core, so their moment and levels are left out. Its PAW file is pslibrary's, regenerated with an added f projector that was set by agreement with VASP.", "Sm's empty 4f level may really lie below the conduction band, and narrow the gap.", "The gap in r²SCAN is usually too narrow, unless a real 4f level lies inside it.", "The ground state's values with spin–orbit coupling are our DFT code's without it, plus the changes that VASP finds in r²SCAN, since our DFT code can't add it with our PAW files that hold 4f electrons in the core."], "values": {"lines_allowed_by_symmetry": 40, "strongest_line_cm-1": 832, "strongest_line_percent_of_area": 21, "strongest_line_efficiency_1e-9_per_cm_per_sr": 110, "total_efficiency_1e-9_per_cm_per_sr": 540, "lines": [{"frequency_cm-1": 90, "symmetry": "A", "area_percent_of_strongest": 33, "kinetic_energy_and_motion": "Sm 68%, O 29%"}, {"frequency_cm-1": 99, "symmetry": "E1", "area_percent_of_strongest": 2, "kinetic_energy_and_motion": "Sm 76%, O 19%"}, {"frequency_cm-1": 100, "symmetry": "E2", "area_percent_of_strongest": 25, "kinetic_energy_and_motion": "Sm 70%, W 26%"}, {"frequency_cm-1": 113, "symmetry": "E2", "area_percent_of_strongest": 13, "kinetic_energy_and_motion": "Sm 73%"}, {"frequency_cm-1": 127, "symmetry": "E1", "area_percent_of_strongest": "<1", "kinetic_energy_and_motion": "Sm 94%"}, {"frequency_cm-1": 133, "symmetry": "A", "area_percent_of_strongest": 3, "kinetic_energy_and_motion": "Sm 57%, O 29%"}, {"frequency_cm-1": 139, "symmetry": "E2", "area_percent_of_strongest": 6, "kinetic_energy_and_motion": "Sm 82%"}, {"frequency_cm-1": 160, "symmetry": "E1", "area_percent_of_strongest": 8, "kinetic_energy_and_motion": "Sm 39%, W 33%, O 28%"}, {"frequency_cm-1": 162, "symmetry": "A", "area_percent_of_strongest": 3, "kinetic_energy_and_motion": "O 66%, Sm 27%"}, {"frequency_cm-1": 178, "symmetry": "E2", "area_percent_of_strongest": 4, "kinetic_energy_and_motion": "Sm 53%, O 27%, W 20%"}, {"frequency_cm-1": 189, "symmetry": "A", "area_percent_of_strongest": "<1", "kinetic_energy_and_motion": "Sm 47%, O 27%, W 25%"}, {"frequency_cm-1": 211, "symmetry": "E2", "area_percent_of_strongest": "<1", "kinetic_energy_and_motion": "O 72%"}, {"frequency_cm-1": 212, "symmetry": "E1", "area_percent_of_strongest": "<1", "kinetic_energy_and_motion": "O 72%, Sm 15%"}, {"frequency_cm-1": 230, "symmetry": "A", "area_percent_of_strongest": 2, "kinetic_energy_and_motion": "O 53%, Sm 31%"}, {"frequency_cm-1": 252, "symmetry": "E2", "area_percent_of_strongest": 2, "kinetic_energy_and_motion": "O 84%; shifts BO₃ groups"}, {"frequency_cm-1": 256, "symmetry": "A", "area_percent_of_strongest": 4, "kinetic_energy_and_motion": "O 82%"}, {"frequency_cm-1": 256, "symmetry": "E1", "area_percent_of_strongest": 4, "kinetic_energy_and_motion": "O 80%"}, {"frequency_cm-1": 294, "symmetry": "E1", "area_percent_of_strongest": 5, "kinetic_energy_and_motion": "O 88%"}, {"frequency_cm-1": 301, "symmetry": "E2", "area_percent_of_strongest": 1, "kinetic_energy_and_motion": "O 93%"}, {"frequency_cm-1": 305, "symmetry": "A", "area_percent_of_strongest": 5, "kinetic_energy_and_motion": "O 91%"}, {"frequency_cm-1": 310, "symmetry": "E1", "area_percent_of_strongest": 45, "kinetic_energy_and_motion": "O 94%"}, {"frequency_cm-1": 360, "symmetry": "E2", "area_percent_of_strongest": 25, "kinetic_energy_and_motion": "O 98%; turns BO₃ groups"}, {"frequency_cm-1": 389, "symmetry": "A", "area_percent_of_strongest": 13, "kinetic_energy_and_motion": "O 87%"}, {"frequency_cm-1": 401, "symmetry": "E1", "area_percent_of_strongest": 4, "kinetic_energy_and_motion": "O 90%"}, {"frequency_cm-1": 435, "symmetry": "E2", "area_percent_of_strongest": 8, "kinetic_energy_and_motion": "O 95%"}, {"frequency_cm-1": 493, "symmetry": "E1", "area_percent_of_strongest": 15, "kinetic_energy_and_motion": "O 97%"}, {"frequency_cm-1": 495, "symmetry": "E2", "area_percent_of_strongest": 15, "kinetic_energy_and_motion": "O 95%"}, {"frequency_cm-1": 544, "symmetry": "A", "area_percent_of_strongest": 30, "kinetic_energy_and_motion": "O 99%"}, {"frequency_cm-1": 554, "symmetry": "E2", "area_percent_of_strongest": 28, "kinetic_energy_and_motion": "O 99%"}, {"frequency_cm-1": 561, "symmetry": "E1", "area_percent_of_strongest": 18, "kinetic_energy_and_motion": "O 99%"}, {"frequency_cm-1": 567, "symmetry": "A", "area_percent_of_strongest": 9, "kinetic_energy_and_motion": "O 98%; stretches W–O"}, {"frequency_cm-1": 598, "symmetry": "E2", "area_percent_of_strongest": 8, "kinetic_energy_and_motion": "O 92%; bends BO₃ groups"}, {"frequency_cm-1": 613, "symmetry": "E1", "area_percent_of_strongest": 4, "kinetic_energy_and_motion": "O 92%; bends BO₃ groups"}, {"frequency_cm-1": 680, "symmetry": "A", "area_percent_of_strongest": 2, "kinetic_energy_and_motion": "B 79%, O 21%; bends BO₃ groups"}, {"frequency_cm-1": 682, "symmetry": "E2", "area_percent_of_strongest": 2, "kinetic_energy_and_motion": "O 93%; stretches W–O"}, {"frequency_cm-1": 694, "symmetry": "E1", "area_percent_of_strongest": 11, "kinetic_energy_and_motion": "O 95%; stretches W–O"}, {"frequency_cm-1": 832, "symmetry": "A", "area_percent_of_strongest": 100, "kinetic_energy_and_motion": "O 99%; stretches W–O"}, {"frequency_cm-1": 950, "symmetry": "A", "area_percent_of_strongest": 8, "kinetic_energy_and_motion": "O 100%; stretches B–O symmetrically"}, {"frequency_cm-1": 1274, "symmetry": "E2", "area_percent_of_strongest": "<1", "kinetic_energy_and_motion": "B 73%, O 27%; stretches B–O antisymmetrically"}, {"frequency_cm-1": 1326, "symmetry": "E1", "area_percent_of_strongest": 17, "kinetic_energy_and_motion": "B 74%, O 26%; stretches B–O antisymmetrically"}], "optical_modes_by_where_symmetry_allows_them": {"Raman": "14E2", "Raman and infrared": "13A + 13E1", "neither Raman nor infrared": "14B"}, "mean_electronic_permittivity": 4.15}, "structure": {"cell": {"a": 8.602, "c": 5.457}, "sites": [["Sm", "6c", 0.0838, 0.3584, 0], ["W", "2b", "1/3", "2/3", 0.4583], ["B", "2a", 0, 0, 0.3409], ["O", "6c", 0.048, 0.1778, 0.3496], ["O", "6c", 0.1366, 0.6204, 0.229], ["O", "6c", 0.1992, 0.73, 0.6631]], "relaxed_in": "r²SCAN", "starting_structure": "a calculated one from the Materials Project"}, "ground_state": {"method": "r²SCAN", "program": "our DFT code", "energy_above_hull_meV_per_atom": 0, "magnetic_order_without_4f_moments": "none"}, "notes_on_the_results": {"notes": ["In the vibration at 832 cm⁻¹, with the largest move of an atom taken as 0.1 Å, the first-order changes of length include +0.05 to +0.10 Å for W–O (1.87 to 1.98 Å long, and changing most at 1.87) and −0.07 to 0.00 Å for Sm–O (2.31 to 2.61 Å long, and changing most at 2.31).", "For the three strongest lines, the sites with at least 15% of the kinetic energy are: O3 (80%) and O2 (19%) in the A line at 832 cm⁻¹; O2 (47%), O1 (25%) and O3 (21%) in the E1 line at 310 cm⁻¹; Sm (68%) and O3 (25%) in the A line at 90 cm⁻¹. An element's sites are numbered in the structure's order.", "Polar modes are given at their transverse frequencies, with only the Raman area that is scattered within about 15 cm⁻¹ of those. Their longitudinal and oblique waves scatter at other frequencies, up to 1362 cm⁻¹, and are left out of the lines, the total and the shares."]}, "run_times": {"this_property": ["Our DFT code, r²SCAN DFPT Γ-point phonons, permittivity and Born charges with their ground state (28 atoms, 45 k-points): 74 min on 4 vCPUs (Intel Xeon 6975P-C).", "Our DFT code, r²SCAN DFPT Raman tensors and χ⁽²⁾ with their ground state (28 atoms, 12 k-points, 96-point k-mesh for the field's response in a reduced basis): 39 min on 16 vCPUs (Intel Xeon).", "Together these used 15 vCPU-hours."]}}